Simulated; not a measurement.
{"formula": "Ba2CaO2F2", "space_group": "I4/mmm", "property": "band gap under pressure", "method": {"name": "r²SCAN, from cells of slightly less and more volume with the shape and atoms relaxed, at 0 K", "program": "dft", "known_error": "In our tests of r²SCAN on nine mostly stiff crystals without moments, the gap's dE/d ln V was on average 1.0 eV from the measured one and its dE/dP 7 meV per GPa, though a soft crystal's error per GPa can be many times that."}, "notes": ["The remaining notes are on the crystal's structure and ground state.", "The gap in r²SCAN is typically 20 to 30% too narrow, by our tests."], "structure": {"cell": {"a": 4.445, "c": 13.334}, "sites": [["Ba", "4e", 0, 0, 0.3749], ["Ca", "2a", 0, 0, 0], ["O", "4c", 0, 0.5, 0], ["F", "4e", 0, 0, 0.1795]], "relaxed_in": "r²SCAN", "starting_structure": "a calculated one from the Alexandria database"}, "values": {"gap_slope_with_pressure_meV_per_GPa": 22.0, "gap_slope_with_log_volume_eV": -1.54, "least_direct_gap_slope_with_log_volume_eV": -1.53, "hydrostatic_bulk_modulus_GPa": 70.3}, "ground_state": {"method": "r²SCAN", "program": "dft", "energy_above_hull_meV_per_atom": 96, "band_gap_eV": 3.28, "magnetic_order": "none"}, "notes_on_the_results": {"notes": ["With 2% less and more volume (steps of 0.02 in ln V), and the shape and atoms relaxed, the pressure changes by +1.47 and −1.34 GPa, which is a bulk modulus of 70.3 GPa. Each 1% of volume changes a by 0.33% and c by 0.33%.", "The r²SCAN gap changes by +31 meV when squeezed and by −31 meV when stretched, so dE/d ln V is −1.54 eV and dE/dP is 22.0 meV per GPa.", "The gap stays direct, so the least direct gap has nearly the same slope."]}, "run_times": {"this_property": ["r²SCAN relaxation in a fixed cell, 5 runs (7 atoms, 288 k-points): from 7 s (1 step) to 12 s (4 steps) on 4 vCPUs (AMD EPYC), summing to 45 s.", "r²SCAN single point with band energies, 3 runs (7 atoms, 75 k-points, bands at 39 k-points): 7 to 8 s each on 4 vCPUs, summing to 22 s.", "Together these used 4.5 vCPU-minutes."]}}